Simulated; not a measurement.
{"formula": "AgReO4", "space_group": "I4_1/a", "property": "Bader charges", "method": {"name": "r²SCAN, with Bader's analysis of the density", "program": "our DFT code", "known_error": "In our tests on over 100 crystals, our DFT code's and VASP's mean charges of an element differed by 0.01 e in the median, and by about 0.3 e at most, in perchlorates, where our DFT code's match a calculation with all the electrons."}, "notes": ["A Bader charge is not an oxidation state: in a salt it's usually smaller, and in an alloy it also counts how the atoms share the space.", "Our own script averages the atoms' charges, and gives any maximum of the density on a bond between two like atoms of a non-metal or metalloid to those atoms.", "The values leave out spin–orbit coupling.", "The remaining notes are on the crystal's structure and ground state.", "r²SCAN puts Cu's and Ag's filled d levels too high, so such a compound's gap is typically 0.8 to 1.5 eV too narrow, and can close."], "values": {"mean_charges_e": {"Ag": 0.85, "Re": 2.94, "O": -0.95}, "mean_basin_volumes_Å3": {"Ag": 17.7, "Re": 10.5, "O": 13.8}}, "structure": {"origin_choice": 2, "cell": {"a": 5.366, "c": 11.583}, "sites": [["Ag", "4a", 0, 0.25, 0.125], ["Re", "4b", 0, 0.25, 0.625], ["O", "16f", 0.1361, 0.02, 0.7097]], "relaxed_in": "r²SCAN", "starting_structure": "a measured one from the Crystallography Open Database"}, "ground_state": {"method": "r²SCAN", "program": "our DFT code", "energy_above_hull_meV_per_atom": 0, "magnetic_order": "none"}, "run_times": {"this_property": ["Our DFT code, r²SCAN single point with Bader charges (12 atoms, 245 k-points): 9 s on 4 vCPUs (AMD EPYC)."]}}